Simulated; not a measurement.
{"formula": "Ba2LaMoO6", "space_group": "C2/m", "property": "altermagnetism and spin splitting", "method": {"name": "r²SCAN+U (U = 2.7 eV on Mo)", "program": "dft", "known_error": "Its classing of a given order agreed with a second analysis for all 137 antiferromagnets in our tests, so it is as sure as the calculated order and structure."}, "notes": ["These values belong to the calculated collinear order, which may well not be the real one, and another order would have others.", "In the calculated order, spins are opposed in half of the Mo–Mo pairs at 6.05 Å and in 2/3 at 6.10 Å. The real crystal's pattern can be another.", "The remaining notes are on the crystal's structure and ground state.", "The gap in r²SCAN+U may be too narrow, but a U on Mo or W can also open a gap in a crystal that is really a metal.", "r²SCAN+U can choose the wrong magnetic order, or give one to a crystal that really has none.", "A U can give moments to a compound with one d electron that really has none, as it does the metal SrVO₃, and VO₂, whose ions really pair.", "With a U, an order of the d orbitals can distort a crystal far more than it really does."], "structure": {"cell": {"a": 10.435, "b": 6.107, "c": 6.168, "beta": 125.54}, "sites": [["Ba", "4i", 0.2471, 0, 0.7376], ["La", "2a", 0, 0, 0], ["Mo", "2d", 0, 0.5, 0.5], ["O", "4i", 0.2807, 0, 0.2126], ["O", "8j", 0.0385, 0.2666, 0.3105]], "relaxed_in": "r²SCAN+U (U = 2.7 eV on Mo)", "starting_structure": "a guess, made by putting other elements into another crystal's structure, and relaxing or resizing it with learned potentials"}, "values": {"is_altermagnet": false, "largest_spin_moment_within_a_sphere_μB": 0.52}, "ground_state": {"method": "r²SCAN+U", "program": "dft", "energy_above_hull_meV_per_atom": 16, "magnetic_order": "antiferromagnetic"}, "notes_on_the_results": {"notes": ["It isn't an altermagnet, since a translation takes one spin's atoms to the other's, which makes the two spins' bands the same at every k-point. None of the orders that were searched is one.", "The remaining notes are on the crystal's structure and ground state.", "The crystal's relaxation began in space group Fm-3m with 10 atoms in the primitive cell, and didn't keep that symmetry."]}}